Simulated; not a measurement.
{"material": "amorphous SiO₂/largely crystalline HfO₂ with an oxide layer of Ag", "family": "dipole layers between amorphous silica and largely crystalline hafnia", "design": {"dopant": "Ag", "codopant": null, "share": 50}, "added_cations_1e14_per_cm2": {"Ag": 7.26}, "method": "Learned potentials made this structure. NEP89 quenched the two films, and PET-MAD relaxed them, and then, with every mass set to 25 u, melted the middle of the stack at 5000 K, held it at 3200 K for 4.5 ps, cooled it to 1400 K in 9 ps and then to 100 K, and relaxed it. r²SCAN at 500 eV (PAW, Γ point, dipole correction) then relaxed it for up to 12 steps, towards 0.12 eV/Å. Atoms tagged 0 stayed where the potentials put them, and those tagged 2 moved as one body. The undoped stacks' and crystalline oxides' values were calculated beforehand in the DFT code, with the same PAW files. A threshold shift is the vacuum step of a blank, which is the same stack with a layer of HfO₂, less this stack's.", "check_against_measurements": "This method missed its check: for six elements, differences between mean shifts were 0.32 V off, where 0.25 was allowed and predicting no change gives 0.44. That supports a large change's direction, and not its size. The other quantities are unchecked. No measured shift was compared for Ag.", "limits": "There is no silicon channel, gate metal or fixed charge, and the layer was put at the interface by hand. The potentials have no explicit long-range electrostatics. PET-MAD's energies favour large dipoles more than r²SCAN's do, so it probably exaggerates differences between layers. The slab's free faces can set its gap. The melt's height is fixed by an assumed volume for each oxide, which the added thickness mostly repeats.", "note": "This is one small glass. Its step scatters from glass to glass by 0.6 to 1.2 V, depending on the layer, so only the mean of many is a prediction. A state's shares are as the DFT code divides it among the atoms, and another division would give other shares.", "zero_of_the_shifts": "The blank only adds HfO₂ to HfO₂, which should shift nothing, yet its vacuum step lies 0.26 ± 0.05 V from that of the stack with no layer, for an unknown cause. So the zero of these shifts is unsure by about that much, and those from the blank were mostly more negative than the measured ones.", "threshold_shift_of_all_cells_V": {"mean": -0.943, "standard_error": 0.082, "cells": 121, "mean_from_the_stack_with_no_layer": -0.669}, "r2SCAN": {"vacuum_step_hafnia_less_silica_eV": 0.324, "slab_gap_eV": 2.152, "highest_filled_state_shares": {"Si": 0.0, "O": 0.41, "Hf": 0.03, "Ag": 0.55}, "lowest_empty_state_shares": {"Si": 0.01, "O": 0.43, "Hf": 0.13, "Ag": 0.43}, "threshold_shift_V": -1.286, "largest_force_left_eV_per_angstrom": 0.081, "dopants": {"Ag": {"effective_coordination_number": 2.96, "oxygen_bond_angstrom": 2.279, "share_of_its_oxygens_on_Si": 0.23, "share_of_its_oxygens_on_Hf": 0.77}}, "Si_O_Si_bridges": 46, "oxygens_on_one_Si": 4, "O_O_bonds": 0}, "structure_from_the_learned_potentials": {"cell_angstrom": [10.5, 10.5, 28.0], "elements": "Si O Si O O Si Si O Si O O O O Si O Si O O O O Si O Si O O Si Si Si O O O O Si O O Si O O O Si O O O Si O Si O O O O O O O Si Si O O O O O O O Si Si Si O Si O O Si O O Hf Hf Hf Hf Hf O O O Hf Hf O Hf Hf O O O O O O Hf O O O O O O Hf Hf O Hf O O O O O O Hf O O O Hf O Hf O Hf Hf O O O O O Hf O Hf O O O O O Hf Hf O Hf Hf O O O O O O O O Ag Ag O Ag Ag O Ag Ag Ag O O Ag", "tags": "111100101001000000000101111000010101001010100010101100110001111111110011222122222111221121121212111112121112121222121121221212121221122121112122111111111111", "positions_angstrom": [[7.116, 4.751, 8.838], [5.372, 2.361, 11.489], [1.524, 1.148, 11.501], [9.215, 10.172, 12.126], [0.617, 8.298, 5.502], [5.634, 7.336, 8.183], [5.522, 3.963, 11.16], [6.863, 6.361, 8.632], [10.466, 9.252, 11.686], [8.092, 10.269, 7.578], [0.619, 5.64, 5.638], [5.044, 7.996, 9.501], [3.835, 1.949, 5.012], [0.667, 4.243, 6.468], [4.625, 6.351, 7.357], [8.202, 0.136, 5.984], [4.425, 3.103, 7.253], [7.179, 9.641, 5.172], [0.771, 4.534, 8.066], [8.822, 2.155, 8.213], [4.677, 1.736, 8.092], [5.797, 4.134, 9.554], [8.435, 2.931, 6.846], [2.645, 9.167, 9.429], [6.867, 4.39, 11.981], [3.035, 5.95, 11.272], [4.332, 1.203, 10.988], [1.352, 7.004, 6.098], [7.817, 1.752, 5.861], [5.42, 7.312, 5.01], [9.778, 3.491, 6.146], [0.051, 9.138, 10.031], [3.579, 0.453, 5.655], [8.578, 2.415, 11.727], [2.006, 3.444, 6.035], [3.899, 8.729, 10.377], [9.753, 10.49, 5.504], [1.272, 7.04, 7.732], [3.436, 7.559, 11.425], [5.799, 8.831, 5.577], [4.64, 10.081, 10.961], [2.869, 7.014, 5.55], [3.066, 1.359, 11.93], [7.788, 0.97, 8.627], [6.238, 1.427, 8.416], [0.658, 9.84, 6.0], [8.342, 4.378, 9.841], [2.009, 0.063, 5.445], [0.016, 6.272, 9.942], [0.725, 9.852, 7.609], [7.858, 0.487, 10.163], [7.008, 0.558, 12.89], [3.978, 0.544, 7.233], [3.627, 3.347, 5.858], [9.698, 6.51, 11.325], [1.28, 0.872, 9.88], [5.976, 8.555, 7.17], [4.214, 4.76, 5.259], [7.401, 4.099, 7.369], [9.506, 5.016, 12.08], [10.438, 7.711, 12.209], [3.929, 1.716, 9.504], [8.365, 3.998, 11.445], [1.17, 5.887, 8.894], [8.121, 0.838, 11.776], [4.331, 4.975, 11.538], [1.22, 9.906, 9.164], [8.246, 7.096, 10.967], [4.566, 9.791, 5.094], [4.319, 6.324, 5.754], [0.828, 2.471, 12.01], [2.563, 5.754, 9.704], [6.842, 4.412, 21.458], [9.429, 2.658, 22.556], [4.179, 9.661, 22.549], [1.338, 3.882, 13.404], [9.431, 9.658, 22.554], [8.282, 0.912, 22.982], [5.433, 6.159, 20.973], [2.711, 6.16, 21.169], [1.595, 4.412, 21.46], [3.099, 4.637, 16.039], [2.607, 6.08, 17.382], [0.905, 2.657, 18.849], [9.428, 6.157, 22.556], [5.473, 4.414, 22.933], [4.804, 4.022, 16.983], [1.25, 4.464, 19.435], [0.223, 7.913, 22.922], [3.899, 4.533, 19.398], [9.783, 2.262, 17.779], [1.596, 7.912, 21.452], [3.021, 3.524, 14.296], [8.281, 4.412, 22.984], [8.35, 0.53, 15.647], [0.222, 4.407, 22.93], [9.335, 9.708, 18.23], [1.482, 0.797, 19.323], [3.4, 6.479, 19.084], [6.629, 10.417, 14.818], [6.718, 4.903, 15.149], [6.844, 7.906, 21.454], [4.496, 8.145, 18.78], [2.708, 2.663, 21.172], [6.852, 0.724, 19.346], [10.41, 2.751, 14.541], [1.719, 3.225, 17.058], [0.184, 2.654, 20.974], [5.246, 10.052, 18.741], [7.963, 6.157, 21.162], [6.562, 6.608, 17.186], [5.43, 2.669, 20.973], [6.846, 0.911, 21.454], [2.708, 9.662, 21.161], [0.762, 9.543, 18.641], [5.472, 0.913, 22.921], [10.441, 3.752, 16.181], [5.901, 6.665, 15.337], [8.282, 7.904, 22.982], [1.485, 9.775, 16.798], [7.958, 2.663, 21.168], [3.032, 7.915, 22.979], [6.416, 10.021, 17.088], [4.179, 2.663, 22.559], [1.656, 7.855, 19.334], [1.593, 0.911, 21.455], [4.228, 1.202, 18.56], [3.032, 0.91, 22.98], [1.879, 5.465, 12.255], [0.181, 9.662, 20.969], [5.473, 7.912, 22.925], [8.052, 0.889, 17.61], [7.109, 4.549, 17.2], [3.032, 4.414, 22.99], [4.18, 6.162, 22.558], [5.048, 3.085, 18.84], [5.431, 9.657, 20.966], [6.426, 8.414, 14.474], [1.078, 5.028, 15.171], [6.7, 4.295, 19.214], [0.188, 6.156, 20.975], [3.999, 6.316, 15.183], [0.222, 0.906, 22.928], [7.955, 9.658, 21.172], [3.243, 0.268, 15.989], [7.208, 7.852, 12.608], [1.211, 10.161, 12.191], [5.45, 3.014, 14.58], [8.363, 8.394, 9.115], [9.059, 4.945, 17.056], [9.893, 5.862, 18.902], [0.203, 0.596, 15.383], [8.023, 8.027, 17.868], [4.977, 0.864, 14.983], [6.986, 2.537, 17.244], [2.639, 7.99, 16.062]]}, "structure_after_r2SCAN": {"cell_angstrom": [10.5, 10.5, 28.0], "elements": "Si O Si O O Si Si O Si O O O O Si O Si O O O O Si O Si O O Si Si Si O O O O Si O O Si O O O Si O O O Si O Si O O O O O O O Si Si O O O O O O O Si Si Si O Si O O Si O O Hf Hf Hf Hf Hf O O O Hf Hf O Hf Hf O O O O O O Hf O O O O O O Hf Hf O Hf O O O O O O Hf O O O Hf O Hf O Hf Hf O O O O O Hf O Hf O O O O O Hf Hf O Hf Hf O O O O O O O O Ag Ag O Ag Ag O Ag Ag Ag O O Ag", "tags": "111100101001000000000101111000010101001010100010101100110001111111110011222122222111221121121212111112121112121222121121221212121221122121112122111111111111", "positions_angstrom": [[7.084, 4.75, 8.831], [5.293, 2.428, 11.467], [1.454, 1.198, 11.452], [9.154, 10.224, 12.165], [0.617, 8.298, 5.502], [5.634, 7.336, 8.183], [5.464, 4.017, 11.154], [6.863, 6.361, 8.632], [10.399, 9.311, 11.686], [8.092, 10.269, 7.578], [0.619, 5.64, 5.638], [5.022, 8.028, 9.478], [3.835, 1.949, 5.012], [0.667, 4.243, 6.468], [4.625, 6.351, 7.357], [8.202, 0.136, 5.984], [4.425, 3.103, 7.253], [7.179, 9.641, 5.172], [0.771, 4.534, 8.066], [8.822, 2.155, 8.213], [4.677, 1.736, 8.092], [5.749, 4.17, 9.541], [8.435, 2.931, 6.846], [2.601, 9.154, 9.412], [6.821, 4.452, 11.941], [2.982, 5.993, 11.233], [4.271, 1.251, 10.989], [1.352, 7.004, 6.098], [7.817, 1.752, 5.861], [5.42, 7.312, 5.01], [9.778, 3.491, 6.146], [-0.011, 9.198, 10.029], [3.579, 0.453, 5.655], [8.478, 2.432, 11.668], [2.006, 3.444, 6.035], [3.866, 8.754, 10.359], [9.753, 10.49, 5.504], [1.272, 7.04, 7.732], [3.413, 7.588, 11.408], [5.799, 8.831, 5.577], [4.558, 10.122, 10.948], [2.869, 7.014, 5.55], [2.981, 1.448, 11.886], [7.788, 0.97, 8.627], [6.238, 1.427, 8.416], [0.658, 9.84, 6.0], [8.314, 4.382, 9.816], [2.009, 0.063, 5.445], [-0.022, 6.307, 9.91], [0.725, 9.852, 7.609], [7.881, 0.448, 10.131], [6.809, 0.562, 12.687], [3.978, 0.544, 7.233], [3.627, 3.347, 5.858], [9.663, 6.561, 11.298], [1.265, 0.902, 9.828], [5.976, 8.555, 7.17], [4.214, 4.76, 5.259], [7.401, 4.099, 7.369], [9.466, 5.042, 12.03], [10.378, 7.765, 12.191], [3.906, 1.734, 9.483], [8.3, 4.016, 11.418], [1.152, 5.896, 8.89], [8.039, 0.852, 11.74], [4.269, 5.023, 11.536], [1.189, 9.92, 9.166], [8.201, 7.125, 10.964], [4.566, 9.791, 5.094], [4.319, 6.324, 5.754], [0.677, 2.487, 11.912], [2.568, 5.79, 9.652], [6.198, 4.896, 21.145], [8.786, 3.143, 22.244], [3.536, 10.145, 22.236], [0.931, 4.048, 13.215], [8.788, 10.142, 22.241], [7.639, 1.396, 22.669], [4.789, 6.644, 20.66], [2.068, 6.645, 20.856], [0.952, 4.896, 21.148], [2.509, 5.057, 15.809], [1.996, 6.548, 17.074], [0.267, 3.148, 18.57], [8.785, 6.641, 22.243], [4.83, 4.898, 22.62], [4.246, 4.504, 16.69], [0.645, 4.964, 19.123], [-0.421, 8.398, 22.61], [3.291, 4.984, 19.057], [9.156, 2.737, 17.479], [0.952, 8.396, 21.14], [2.529, 3.712, 14.228], [7.638, 4.896, 22.672], [7.785, 0.992, 15.399], [-0.421, 4.891, 22.617], [8.741, 10.173, 17.912], [0.842, 1.285, 19.011], [2.767, 6.936, 18.786], [6.139, 10.677, 14.618], [6.177, 5.294, 14.858], [6.201, 8.39, 21.141], [3.854, 8.618, 18.466], [2.065, 3.148, 20.86], [6.227, 1.198, 19.033], [9.855, 3.08, 14.27], [1.087, 3.697, 16.793], [-0.459, 3.138, 20.662], [4.635, 10.502, 18.428], [7.32, 6.642, 20.85], [5.925, 7.03, 16.891], [4.786, 3.154, 20.66], [6.202, 1.396, 21.142], [2.065, 10.146, 20.848], [0.163, 10.016, 18.332], [4.828, 1.397, 22.608], [9.841, 4.179, 15.86], [5.294, 7.005, 15.035], [7.639, 8.388, 22.669], [0.948, 10.195, 16.514], [7.314, 3.147, 20.855], [2.389, 8.399, 22.667], [5.841, 10.419, 16.789], [3.536, 3.147, 22.246], [1.025, 8.322, 19.017], [0.95, 1.395, 21.142], [3.626, 1.648, 18.212], [2.388, 1.394, 22.667], [1.729, 5.553, 12.095], [-0.462, 10.147, 20.656], [4.829, 8.396, 22.613], [7.471, 1.367, 17.335], [6.546, 5.012, 16.943], [2.388, 4.899, 22.677], [3.537, 6.646, 22.246], [4.457, 3.532, 18.539], [4.788, 10.141, 20.653], [6.011, 8.678, 14.191], [0.542, 5.371, 14.819], [6.1, 4.764, 18.927], [-0.456, 6.641, 20.663], [3.392, 6.66, 14.815], [-0.421, 1.39, 22.616], [7.312, 10.143, 20.859], [2.695, 0.654, 15.562], [7.069, 7.979, 12.511], [1.162, 10.212, 12.145], [5.013, 3.292, 14.509], [8.349, 8.396, 9.112], [8.488, 5.41, 16.713], [9.354, 6.417, 18.526], [-0.291, 1.006, 15.138], [7.411, 8.476, 17.556], [4.484, 1.133, 14.544], [6.363, 2.993, 16.966], [2.083, 8.417, 15.661]]}, "run_times": ["melt and quench of 2 cells with the learned potential PET-MAD, 64 runs (156 atoms): 2,082 to 5,046 s each on 4 vCPUs (AMD EPYC, Intel Xeon).", "r²SCAN relaxation, 124 runs (156 atoms): 103 to 966 s each on 16 vCPUs (AMD EPYC, Intel Xeon).", "HSE06 single point, 4 runs (156 atoms): 426 to 676 s each on 16 vCPUs (AMD EPYC, Intel Xeon)."]}